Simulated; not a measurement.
{"formula": "TlSrVS4", "space_group": "P2_1/m", "property": "orbital make-up of the electronic states", "method": {"name": "r²SCAN+rVV10, with Löwdin's projections of the states", "program": "our DFT code", "known_error": "In our tests on 61 crystals, our DFT code and VASP agreed within 0.05 eV on a centre and 1 point on a share nine times in ten, but another choice of orbitals often changes a share by 10 to 60% of itself, and typically moves a centre by 0.1 eV, or by 0.3 for an early metal's d and 0.7 for a metal's p."}, "notes": ["Our DFT code projects the states on free atoms' orbitals, made orthogonal by Löwdin's method, and our own script averages over energy, so counts and shares are approximate.", "A shell's centre is the mean energy of the middle 80% of its filled states, over all its element's atoms, and its marks are the means around their 10% and 90% points. Its count includes its share of the bonds, so a formally empty shell has one too.", "Energies are from the valence-band top, and states are counted down to −17 eV. A shell may have gaps between its marks, so its centre is a mean and needn't be a level. Weight in a distant band can pull a mark far out, and the centre too.", "The shares of the highest filled and the lowest empty state are means over any states that are degenerate with them. Those within 0.3 eV can differ, since a flatter band nearby can outweigh that state.", "The rest of the states lies in shells that aren't named, such as most elements' outer s, or in no orbital, as between the atoms. Most metals' empty p shells aren't projected on, so their neighbours' counts and shares take in part of that weight.", "The empty d shell of Sr is projected on for the shares, and not for the counts.", "The d shell of Sr is wide enough to take in part of the neighbours' states, so its weight in the filled states can be too high.", "These states are calculated without spin–orbit coupling, which would split Tl 6p.", "The remaining notes are on the crystal's structure and ground state.", "The gap in r²SCAN+rVV10 is typically 20 to 30% too narrow, by our tests."], "structure": {"cell": {"a": 6.704, "b": 6.593, "c": 8.633, "beta": 107.83}, "sites": [["Tl", "2e", 0.215, 0.25, 0.4307], ["Sr", "2e", 0.2661, 0.25, 0.9532], ["V", "2e", 0.6996, 0.25, 0.804], ["S", "2e", 0.8748, 0.25, 0.058], ["S", "2e", 0.899, 0.25, 0.6525], ["S", "4f", 0.5069, 0.0055, 0.2492]], "relaxed_in": "r²SCAN+rVV10", "starting_structure": "a calculated one from the Alexandria database"}, "values": {"filled_shells": {"Tl 6s": {"electrons_per_atom": 1.9, "centre_eV": -3.61, "lower_mark_eV": -4.8, "upper_mark_eV": -0.8}, "Tl 6p": {"electrons_per_atom": 0.9, "centre_eV": null, "lower_mark_eV": null, "upper_mark_eV": -1.3}, "V 3d": {"electrons_per_atom": 3.7, "centre_eV": -2.3, "lower_mark_eV": null, "upper_mark_eV": -1.3}, "S 3p": {"electrons_per_atom": 4.7, "centre_eV": -1.82, "lower_mark_eV": -3.3, "upper_mark_eV": -0.5}}, "shares_within_0.3_eV_of_the_valence_band_top_percent": {"S 3p": 92, "Sr 4d": 2, "V 3d": 2, "Tl 6p": 1, "the rest": 2}, "shares_within_0.3_eV_of_the_conduction_band_bottom_percent": {"V 3d": 69, "S 3p": 19, "Tl 6p": 5, "Sr 4d": 3, "the rest": 4}, "shares_of_the_highest_filled_state_percent": {"S 3p": 96, "Sr 4d": 1, "V 3d": 1, "the rest": 1}, "shares_of_the_lowest_empty_state_percent": {"V 3d": 71, "S 3p": 15, "Sr 4d": 4, "Tl 6p": 3, "the rest": 6}}, "ground_state": {"method": "r²SCAN+rVV10", "program": "our DFT code", "energy_above_hull_meV_per_atom": 0, "magnetic_order": "none"}, "notes_on_the_results": {"notes": ["Part of Tl 6p lies far down, among the s bands, which pull its lower mark down to −11.8 eV, and can pull its centre too, which comes out at −4.46 eV, so neither is given as a value.", "Part of V 3d lies far down, among the s bands, which pull its lower mark down to −5.7 eV, so that isn't given as a value."]}, "run_times": {"this_property": ["Our DFT code, r²SCAN+rVV10 single point with density of states, 2 runs (14 atoms, 48 k-points, 567-point k-mesh for the density of states): 68 to 73 s each on 16 vCPUs (Intel Xeon).", "Of these, the runs added for the analysis of the shells (methods run: r²SCAN+rVV10) used 18 vCPU-minutes.", "Of these, the runs added for the analysis of the band edges (methods run: r²SCAN+rVV10) used 19 vCPU-minutes.", "A calculation may also rest on runs that weren't added for it."]}}